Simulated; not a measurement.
{"formula": "ZrTi2PtN", "space_group": "P4/mmm", "property": "electric field gradients and quadrupole couplings", "method": {"name": "r²SCAN", "program": "dft", "known_error": "In our tests on 74 crystals, none a known magnet or with a U, 83 quadrupole couplings lay typically 10% from the measured ones, but small ones can be far off, and in four salts with nearly degenerate d orbitals Fe's Mössbauer splittings were mostly 1.6 to 3 times too large."}, "notes": ["The gradients are for atoms at rest. Vzz is the tensor's principal value of largest size. A coupling is the size of eQVzz/h, for the isotope's tabulated quadrupole moment Q (Stone, IAEA, INDC(NDS)-0833, 2021).", "Spin–orbit coupling is left out, which can move the gradients at and beside Pt. In our tests it moved some heavy elements' by next to nothing, and Bi's in Bi₂Se₃ by over half.", "The gradients are those of the magnetic state, whose order, uneven filling of the orbitals or slight distortion can give a site a gradient or an asymmetry that the structure's symmetry forbids. Where it makes a site's atoms differ, the largest is given. An NQR line leaves out the hyperfine field of that order, which would split it."], "caution": "Some of these results are doubtful; see the notes after them.", "values": {"sites": {"Zr": {"Vzz_1e21_V_per_m2": -9.44, "asymmetry": 0.0, "isotope": "91Zr", "quadrupole_coupling_size_MHz": 40.2, "highest_NQR_line_MHz": 12.1}, "Ti": {"Vzz_1e21_V_per_m2": -8.91, "asymmetry": 0.01, "isotope": "49Ti", "quadrupole_coupling_size_MHz": 53.2, "highest_NQR_line_MHz": 11.4}, "Pt": {"Vzz_1e21_V_per_m2": null}, "N": {"Vzz_1e21_V_per_m2": 0.16, "asymmetry": 0.0, "Vzz_axis": "along c (towards a neighbouring Zr)", "isotope": "14N", "quadrupole_coupling_size_MHz": 0.078, "highest_NQR_line_MHz": 0.059}}}, "structure": {"cell": {"a": 4.098, "c": 4.408}, "sites": [["Zr", "1a", 0, 0, 0], ["Ti", "2e", 0, 0.5, 0.5], ["Pt", "1c", 0.5, 0.5, 0], ["N", "1b", 0, 0, 0.5]], "relaxed_in": "r²SCAN", "starting_structure": "a calculated one from the Alexandria database"}, "ground_state": {"method": "r²SCAN", "program": "dft", "energy_above_hull_meV_per_atom": 65, "magnetic_order": "ferromagnetic", "kind_of_order_is_decided_in_this_method": false}, "notes_on_the_results": {"notes": ["In 10²¹ V/m², Vzz comes out as −0.1 (asymmetry 0.00) at Pt. That isn't given as a value, since it's what is left of large parts that cancel, on which our codes have disagreed.", "By Löwdin's projections, N's p orbital along the axis of Vzz holds 1.42 electrons, and the two across it 1.43 each on average. These counts move charge from anions to cations, so they compare only between sites with like neighbours, and to about 0.03 electron. In our tests an imbalance of under 0.2 electron followed the gradient poorly.", "At Zr and Ti, a coarser mesh of k-points may change the gradient by up to a quarter, or by 0.04 × 10²¹ V/m² where it is small.", "The remaining notes are on the crystal's structure and ground state.", "DFT often gives a metal weak moments that the real one lacks, so this one's may not be real."]}, "run_times": {"this_property": ["r²SCAN single point with electric field gradients (5 atoms, 5,096 k-points, spin-polarised): 37 s on 16 vCPUs (AMD EPYC).", "r²SCAN single point with electric field gradients (5 atoms, 2,420 k-points, spin-polarised): 56 s on 4 vCPUs (AMD EPYC).", "r²SCAN single point (5 atoms, 1,134 k-points, spin-polarised): 52 s on 4 vCPUs (AMD EPYC).", "Together these used 17 vCPU-minutes."]}}